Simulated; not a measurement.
{"formula": "YRh3C", "space_group": "Pm-3m", "property": "core-level shift in X-ray photoemission", "of": {"line": "C 1s", "reference": "graphite, in space group 194"}, "method": {"name": "r²SCAN without spin–orbit coupling, with a core electron lifted to the Fermi level on one atom in a supercell of 40 atoms, and the valence electrons relaxed (ΔSCF). Our own script subtracts the reference crystal's result", "program": "VASP 6.6.1", "known_error": "In our tests on 43 lines of metals it missed the measured shifts by 0.3 eV on average, and Pd's and Pt's in intermetallics were about 0.6 too high."}, "notes": ["A positive shift is a higher binding energy than the reference's. The initial-state part is from the level's depth in the ground state, and the screening part is positive where the hole is screened less well than in the reference. Satellites, vibrations and surfaces are left out.", "The level's depth is from the crystal's own cell, and the screening part from two runs of the supercell with the same settings, with the hole and without. There the hole's atom is a species of its own, and the others may have softer PAW files.", "The reference was calculated at its measured structure."], "values": {"binding_energy_from_the_fermi_level_eV": 284.6, "binding_energy_shift_eV": 0.2, "initial_state_part_eV": 1.61, "screening_part_eV": -1.41, "counted_from": "the Fermi level", "reference_counted_from": "the Fermi level"}, "structure": {"cell": {"a": 4.151}, "sites": [["Y", "1a", 0, 0, 0], ["Rh", "3c", 0, 0.5, 0.5], ["C", "1b", 0.5, 0.5, 0.5]], "relaxed_in": "r²SCAN", "starting_structure": "a calculated one from the Materials Project"}, "ground_state": {"method": "r²SCAN", "program": "our DFT code", "energy_above_hull_meV_per_atom": 8, "magnetic_order": "none"}, "run_times": {"this_property": ["VASP, r²SCAN ground state with its core levels, 2 runs: 23 s (4 atoms, 7,290 k-points) and 38 s (5 atoms, 1,372 k-points) on 16 vCPUs.", "VASP, r²SCAN ΔSCF core-level binding energy from a ground state and a core-hole run, 2 runs: 6.3 min (96 atoms, 48 k-points) and 8.7 min (40 atoms, 54 k-points) on 16 vCPUs (AMD EPYC).", "Together these used 4.3 vCPU-hours.", "Its runs, timed or not, include those on its reference."]}}